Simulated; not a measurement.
{"formula": "La2RhZn6", "space_group": "P-3m1", "property": "optical response and colour of a metal", "method": {"name": "r²SCAN", "program": "dft", "known_error": "In our tests on 21 metals, its reflectance near 633 nm missed the measured one by 4 percentage points in the median, but by 19 to 28 in copper, TiN and AuAl₂, and in an earlier test by 38 in VN."}, "notes": ["The spectrum is that of independent particles, without local fields or spin–orbit coupling. The free electrons' damping isn't calculated, but taken as 0.1 eV. The transitions between bands are smeared by 0.1 eV, and their lifetimes, which would smooth peaks and dips, are left out.", "A reflectance is a flat surface's at normal incidence, and the colour is that of its mirror reflection in daylight. They and ε are means over polarisations. The film is free-standing and has that mean ε, and the sunlight is AM1.5G. The sphere is far smaller than the wavelength, and a value for a range is a mean over photon energy.", "r²SCAN misplaces the f levels of La, so the transitions from or to them are unreliable.", "The lowest plasmon is taken as the first energy at which ε₁ rises through zero with an ε₂ under 2, or under 5 if that zero is sharp. The strongest peak of energy loss can lie far higher. Over 8 eV ε₁ often grazes zero, so the plasmon can be many eV wide, and another zero could have counted. Its energy hasn't been tested against measurement."], "values": {"unscreened_plasma_energy_of_free_electrons_eV": 3.72, "polarisation_of_plasmon_and_onset": "none, as they are those of the mean ε", "lowest_plasmon_eV": 12.5, "interband_onset_eV": null, "reflectance_percent": {"450 nm": 55, "550 nm": 59, "633 nm": 61, "650 nm": 62}, "permittivity_at_633_nm": {"ε1": -5.5, "ε2": 21}, "interband_ε2": {"0.5 eV": 69, "0.75 eV": 54, "1 eV": 40, "1.25 eV": 35, "1.5 eV": 31, "2 eV": 20, "3 eV": 12, "5 eV": 5.9}, "plasmonic_quality_−ε1/ε2_at_633_nm": 0.27, "colour_CIELAB": {"L*": 81, "a*": -1, "b*": 3, "C*": 3}, "sunlight_absorbed_by_an_opaque_piece_percent": 37, "daylight_through_a_10_nm_film_percent": 22, "width_of_hyperbolic_range_eV": 0.0, "absorption_of_a_small_sphere_in_water_um2_per_um3": {"400 to 700 nm": 17, "700 to 1350 nm": 4.4}, "mean_interband_ε2_from_800_to_2500_nm": 44}, "structure": {"cell": {"a": 5.833, "c": 5.853}, "sites": [["La", "2d", "1/3", "2/3", 0.1595], ["Rh", "1a", 0, 0, 0], ["Zn", "6i", 0.1709, 0.8291, 0.666]], "relaxed_in": "r²SCAN", "starting_structure": "a calculated one from the Alexandria database"}, "ground_state": {"method": "r²SCAN", "program": "dft", "energy_above_hull_meV_per_atom": 98, "magnetic_order": "none"}, "notes_on_the_results": {"notes": ["With the transitions between bands, the lowest plasmon lies at 12.50 eV, where the mean ε₁ rises through zero and ε₂, with the free electrons' part, is 0.75.", "The mean ε₂ of the transitions between bands is already over 1 at 0.3 eV, the lowest energy that is looked at, so no onset is given. A clear window, in which it stays under 1 just above the plasmon, is looked for only where the plasmon lies under 5 eV.", "At 633 nm, depending on the polarisation, it reflects 60% across c and 62% along c, a contrast of 2 points.", "The absorption of a small sphere of it in water has no strong, clear peak between 0.5 and 5 eV, but rises to 89 μm² per μm³ by 5 eV. The sphere's plasmon needs ε₁ near −3.5 and a small ε₂."]}, "run_times": {"this_property": ["r²SCAN single point with independent-particle optics (9 atoms, 486 k-points, 138 bands, k·p interpolation between the k-points): 77 s on 4 vCPUs (AMD EPYC)."]}}